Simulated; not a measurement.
{"property": "segregation of a dopant, solute or vacancy to a planar fault", "host": "Ru", "host_structure": "fcc", "fault": "intrinsic stacking fault on (1 1 1)", "guest": "In on a site of Ru", "series": ["Guests on sites of Ru at the intrinsic stacking fault on (1 1 1) in fcc Ru"], "definition": "A segregation energy is that of the cell with the guest at a site, less that with it at the reference, 12.0 Å from the fault's middle. A negative one means that the fault binds the guest.", "method": "r²SCAN in VASP 6.6.1, with plane waves and PAW, in a fixed periodic cell of 132 sites, in which the faults lie 24 Å apart and the guest 9.3 Å from its images. The learned potential PET-MAD, which knows no charge, relaxed 15 starts, with the guest or its neighbours pushed off each site. r²SCAN relaxed every atom, from each ideal site, with no shake to break a start's symmetry. It took the PAW files Ru and In_d, and our own optimiser moved the atoms. Any Bader charges are critic2's, on VASP's grid, and any moments are within the PAW spheres. The plane waves had a cutoff of 350 eV, with Gaussian smearing of 0.2 eV, and energies are taken to zero width. It was relaxed on 4×4×1 k-points, and its energy is on 7×7×2. Each final structure was run with and without spin, on the coarser mesh, and the lower state kept. PBEsol and RPBE repeated the main sites as single points on r²SCAN's structures, at 350 and 350 eV. The structures were scaled by 0.993 for PBEsol and 1.009 for RPBE, which brings the pure host to that functional's own volume. There is no spin–orbit coupling, and no vibration or temperature. Neighbours are listed out to 3.27 Å, or to 1.22 times the nearest one's distance if that is more. The clean fault's and the perfect crystal's values are from smaller cells, with their own meshes and cutoffs.", "known_errors": "No segregation energy has been checked directly. The changes that they imply in an intrinsic fault's energy missed their check against four measured alloys of Cu and Ag, with 5 to 10% of solute: all fell, as measured, but the median error was 75% (8 mJ/m²), and the three of Cu fell too far. Wider or longer cells, or denser k-meshes, moved the energies of ten substitutional solutes in nonmagnetic elemental metals by 0.005 eV (5%) on average, and at most by 0.02. Larger cells weren't tried in compounds. A search with three times the starts and no symmetry changed one of 13 cases drawn at random, none of them an interstitial, by over 0.01 eV. That was Ni in TiN, by 0.06, which can leave its site in several directions. A metal's expansion is an estimate, corrected by the finer mesh's stress and a guessed stiffness, and can differ by 0.05 Å from its relaxed structure's. Any checks and tests that are quoted were made in another program, our DFT code, on like cells. On six nonmagnetic solutes in metals, the two programs' segregation energies differed on average by 0.005 eV (6%) in r²SCAN, and 0.006 (9%) in PBEsol and RPBE.", "doubts": ["Some of these results are doubtful; see the notes after them."], "segregation_energy_on_the_site_nearest_the_fault's_middle_eV": {"r2SCAN": 0.768, "PBEsol": 0.739, "RPBE": 0.731}, "agreement": "The methods agree on the sign. They span 0.037, or 5% of their mean size.", "lowest_site_near_the_fault": {"height_ang": -5.43, "segregation_energy_eV": {"r2SCAN": -0.091, "PBEsol": -0.091, "RPBE": -0.085}}, "sites": [{"height_ang": -1.05, "segregation_energy_eV": {"r2SCAN": 0.768, "PBEsol": 0.739, "RPBE": 0.731}, "r2SCAN": {"without_the_guest": {"stacking": "hexagonal", "neighbours_ang": "3 Ru at 2.614, 3 Ru at 2.658, 6 Ru at 2.677"}, "neighbours_ang": "6 Ru at 2.726, 3 Ru at 2.733, 3 Ru at 2.747", "move_off_the_site_ang": 0.08, "bader_charge_e": 0.6, "segregation_on_the_coarser_mesh_eV": 0.841}}, {"height_ang": -3.22, "segregation_energy_eV": {"r2SCAN": 0.194, "PBEsol": 0.183, "RPBE": 0.182}, "r2SCAN": {"without_the_guest": {"stacking": "cubic", "neighbours_ang": "3 Ru at 2.658, 6 Ru at 2.677, 3 Ru at 2.696"}, "neighbours_ang": "3 Ru at 2.755, 9 Ru at 2.770", "move_off_the_site_ang": 0.06, "bader_charge_e": 0.6, "segregation_on_the_coarser_mesh_eV": 0.279}}, {"height_ang": -5.43, "segregation_energy_eV": {"r2SCAN": -0.091, "PBEsol": -0.091, "RPBE": -0.085}, "r2SCAN": {"without_the_guest": {"stacking": "cubic", "neighbours_ang": "3 Ru at 2.666, 6 Ru at 2.677, 3 Ru at 2.696"}, "neighbours_ang": "6 Ru at 2.768, 3 Ru at 2.782, 3 Ru at 2.789", "move_off_the_site_ang": 0.01, "bader_charge_e": 0.6, "segregation_on_the_coarser_mesh_eV": -0.058}}, {"height_ang": -9.79, "segregation_energy_eV": {"r2SCAN": -0.049}, "r2SCAN": {"without_the_guest": {"stacking": "cubic", "neighbours_ang": "9 Ru at 2.676, 3 Ru at 2.682"}, "neighbours_ang": "6 Ru at 2.769, 6 Ru at 2.785", "move_off_the_site_ang": 0.0, "bader_charge_e": 0.6, "segregation_on_the_coarser_mesh_eV": -0.05}}, {"height_ang": -11.97, "role": "the reference", "stands_at_eV": 0.0, "r2SCAN": {"without_the_guest": {"stacking": "cubic", "neighbours_ang": "12 Ru at 2.676"}, "neighbours_ang": "6 Ru at 2.768, 6 Ru at 2.784", "move_off_the_site_ang": 0.0, "bader_charge_e": 0.6}}], "change_in_the_fault's_energy_for_each_percent_of_those_sites_mJ_per_m2": {"about": "It's an estimate for dilute guests spread at random, with no segregation. One part sums the energies on the 6 atomic planes of Ru nearest the fault, and is uncertain by about 7.6, from the reference alone. The other is from the fault's own stress, as each per cent changes the lattice by +0.166%, taken as alike along all axes.", "r2SCAN": 33.2, "its_parts": {"from_the_sites": 45.0, "from_the_lattice": -11.7}}, "relaxation_volume_at_the_reference_from_the_cell's_pressure_r2SCAN_ang3": 6.7, "clean_fault_r2SCAN": {"energy_mJ_per_m2": -605, "expansion_along_the_normal_ang": -0.1, "volume_for_each_site_ang3": 13.51}, "perfect_crystal_r2SCAN": {"space_group": "Fm-3m (225)", "unstrained_cell_to_which_the_indices_refer": {"a_ang": 3.786, "b_ang": 3.786, "c_ang": 3.786, "alpha": 90.0, "beta": 90.0, "gamma": 90.0}, "bulk_modulus_at_fixed_shape_and_sites_GPa": 333}, "structures_r2SCAN": {"about": "The atoms are those nearest the guest, in Å from it, with z along the fault's normal.", "cell_ang": [[8.031, -4.637, 0.0], [0.0, 9.273, 0.0], [0.0, 0.0, 23.945]], "at_a_height_of_-1.05_ang": ["In 0.000 0.000 0.000", "Ru 1.358 2.363 0.078", "Ru 2.725 -0.005 0.078", "Ru -1.367 -2.357 0.078", "Ru 1.367 -2.357 0.078", "Ru -2.725 -0.005 0.078", "Ru -1.358 2.363 0.078", "Ru 1.411 0.815 -2.194", "Ru 0.000 -1.629 -2.194", "Ru -1.411 0.815 -2.194", "Ru 1.355 0.782 2.258", "Ru 0.000 -1.564 2.258", "Ru -1.355 0.782 2.258", "Ru -2.669 -1.541 -2.075", "Ru 2.669 -1.541 -2.075", "Ru 0.000 3.082 -2.075", "Ru -2.674 -1.544 2.193", "Ru 2.674 -1.544 2.193", "Ru 0.000 3.088 2.193", "Ru 0.000 0.000 4.335", "Ru -1.331 -0.769 -4.303", "Ru 0.000 1.537 -4.303", "Ru 1.331 -0.769 -4.303", "Ru 2.686 3.078 -2.095", "Ru 4.009 0.787 -2.095", "Ru -1.323 -3.865 -2.095", "Ru 1.323 -3.865 -2.095", "Ru -4.009 0.787 -2.095", "Ru -2.686 3.078 -2.095", "Ru 4.014 2.317 0.083"], "at_the_reference": ["In 0.000 0.000 0.000", "Ru 1.384 2.397 0.000", "Ru 2.768 0.000 0.000", "Ru -1.384 -2.397 0.000", "Ru 1.384 -2.397 0.000", "Ru -2.768 0.000 0.000", "Ru -1.384 2.397 0.000", "Ru 1.393 0.804 -2.272", "Ru -1.393 -0.804 2.272", "Ru 1.393 -0.804 2.272", "Ru 0.000 -1.609 -2.272", "Ru 0.000 1.609 2.272", "Ru -1.393 0.804 -2.272", "Ru 2.656 1.533 2.169", "Ru -2.656 -1.533 -2.169", "Ru 0.000 -3.067 2.169", "Ru 2.656 -1.533 -2.169", "Ru -2.656 1.533 2.169", "Ru 0.000 3.067 -2.169", "Ru -4.003 -0.783 2.195", "Ru 2.680 3.075 -2.195", "Ru -2.680 -3.075 2.195", "Ru 4.003 0.783 -2.195", "Ru -1.323 -3.859 -2.195", "Ru 2.680 -3.075 2.195", "Ru 1.323 -3.859 -2.195", "Ru 4.003 -0.783 2.195", "Ru -4.003 0.783 -2.195", "Ru -1.323 3.859 2.195", "Ru -2.680 3.075 -2.195"]}, "notes_on_the_results": {"doubts": ["The two farthest sites differ by 0.049 eV, or 6% of the largest energy near the fault, so the reference is that uncertain."]}, "run_times": ["r²SCAN relaxation of the perfect crystal, in VASP (1 atoms): 294 s on 16 vCPUs (AMD EPYC).", "r²SCAN relaxation of a fault, with single points of it and of the perfect crystal, in VASP (11 atoms): 1,839 s on 32 vCPUs (AMD EPYC).", "a search of a guest's sites and forms on the learned potential PET-MAD (132 atoms): 57 s on 16 vCPUs (AMD EPYC).", "r²SCAN runs of the wide cell without a guest, in VASP, 2 runs (132 atoms): 2,252 to 8,462 s each on 32 vCPUs (AMD EPYC, Intel Xeon).", "r²SCAN relaxation and single point of a guest at one site, in VASP, 5 runs (132 atoms): 4,821 to 7,886 s each on 32 vCPUs (AMD EPYC).", "PBEsol search for the perfect crystal's volume, in VASP (1 atoms): 49 s on 16 vCPUs (AMD EPYC).", "PBEsol single points on r²SCAN's structures, in VASP, 4 runs (132 atoms): 1,797 to 3,732 s each on 32 vCPUs (AMD EPYC).", "RPBE search for the perfect crystal's volume, in VASP (1 atoms): 65 s on 16 vCPUs (AMD EPYC).", "RPBE single points on r²SCAN's structures, in VASP, 4 runs (132 atoms): 3,255 to 4,287 s each on 32 vCPUs (AMD EPYC)."]}